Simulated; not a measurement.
{"formula": "Sc2HfFe9", "space_group": "R-3m", "property": "electric field gradients and quadrupole couplings", "method": {"name": "r²SCAN", "program": "dft", "known_error": "In our tests on 74 crystals, none a known magnet or with a U, 83 quadrupole couplings lay typically 10% from the measured ones, but small ones can be far off, and in four salts with nearly degenerate d orbitals Fe's Mössbauer splittings were mostly 1.6 to 3 times too large."}, "notes": ["The gradients are for atoms at rest. Vzz is the tensor's principal value of largest size. A coupling is the size of eQVzz/h, for the isotope's tabulated quadrupole moment Q (Stone, IAEA, INDC(NDS)-0833, 2021). A site's number counts its element's sites in the structure's order.", "Spin–orbit coupling is left out, which can move the gradients at and beside Hf. In our tests it moved some heavy elements' by next to nothing, and Bi's in Bi₂Se₃ by over half.", "At Hf, Fe1, Fe2 and Fe3, a coarser mesh of k-points may change the gradient by up to a quarter, or by 0.04 × 10²¹ V/m² where it is small.", "The gradients are those of the magnetic state, whose order, uneven filling of the orbitals or slight distortion can give a site a gradient or an asymmetry that the structure's symmetry forbids. Where it makes a site's atoms differ, the largest is given. An NQR line leaves out the hyperfine field of that order, which would split it.", "The remaining notes are on the crystal's structure and ground state.", "r²SCAN puts the magnetic metals Cr, Fe and Co too low in energy beside many of their compounds, so one that has been made can seem unstable, most of all where that element is among its competing phases.", "r²SCAN can give a metal moments that are too large, or that the real one lacks, and can choose the wrong order."], "structure": {"cell": {"a": 4.942, "c": 23.974}, "sites": [["Sc", "6c", 0, 0, 0.1431], ["Hf", "3a", 0, 0, 0], ["Fe", "3b", 0, 0, 0.5], ["Fe", "6c", 0, 0, 0.3329], ["Fe", "18h", 0.1663, 0.8337, 0.2507]], "relaxed_in": "r²SCAN", "starting_structure": "a calculated one from the Alexandria database"}, "values": {"sites": {"Sc": {"Vzz_1e21_V_per_m2": 0.51, "asymmetry": 0.0, "Vzz_axis": "along c", "isotope": "45Sc", "quadrupole_coupling_size_MHz": 2.7, "highest_NQR_line_MHz": 0.578}, "Hf": {"Vzz_1e21_V_per_m2": 19.1, "asymmetry": 0.0, "isotope": "177Hf", "quadrupole_coupling_size_MHz": 1557, "highest_NQR_line_MHz": 334}, "Fe1": {"Vzz_1e21_V_per_m2": -5.95, "asymmetry": 0.0}, "Fe2": {"Vzz_1e21_V_per_m2": -7.0, "asymmetry": 0.0}, "Fe3": {"Vzz_1e21_V_per_m2": -5.63, "asymmetry": 0.6}}}, "ground_state": {"method": "r²SCAN", "program": "dft", "energy_above_hull_meV_per_atom": 57, "magnetic_order": "ferrimagnetic"}, "run_times": {"this_property": ["r²SCAN single point with electric field gradients, 2 runs (12 atoms, spin-polarised): 31 s (500 k-points) and 33 s (1,323 k-points) on 16 vCPUs."]}}